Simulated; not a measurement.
{"formula": "DyCuGe", "space_group": "P6_3mc", "property": "Seebeck coefficient against doping and temperature", "of": {"carriers": "holes"}, "method": {"name": "Boltzmann equation at a constant relaxation time, on HSE06's bands without spin–orbit coupling, as our own script fitted them to its levels and r²SCAN's", "program": "Our DFT code and BoltzTraP2 26.3.1", "known_error": "In our tests on five undoped semimetals at 300 K, it had the wrong sign in two, and missed the measured coefficients by 8 to 79 μV/K, while it gave another, Fe₂VAl, a false gap of about 1 eV. In later tests with our DFT code on ScAs and WSi₂, whose bands overlap by over 1 eV, it had the right signs, and missed their small coefficients by up to 7 μV/K. Our only test on a doped crystal whose bands overlap by over 0.1 eV in r²SCAN was Cu₃SbSe₄, which is really a semiconductor, and there it missed measured coefficients by up to 370 μV/K. Those tests were with spin–orbit coupling."}, "notes": ["Each mass is that of one parabolic band with as many holes and the same conductivity or Seebeck coefficient. Those are of the holes alone, and count the undoped crystal's own among them.", "The values without an axis are for grains of all orientations side by side.", "While one sign of carrier conducts, the coefficient depends on how the relaxation time changes with energy, and not on its length. The second set of values has scattering in proportion to the density of states, which in doped crystals missed measurements by more, nearly always falling short, and sometimes had the wrong sign. Among undoped semimetals it had the measured sign in CoSi, NbP, NbAs, TaAs and ScAs, but on r²SCAN's bands not in Fe₂VAl.", "Doping only moves the Fermi level in the static crystal's bands, which is crude at 10²¹ per cm³. Phonon drag and polarons are left out, and whether the crystal can be so doped or so heated isn't calculated.", "The remaining notes are on the crystal's structure and ground state.", "Dy is calculated as trivalent, with its 4f electrons held in the core, so their moment and levels are left out. Its PAW file is pslibrary's, regenerated with an added f projector that was set by agreement with VASP."], "caution": "Some of these results are doubtful; see the notes after them.", "structure": {"cell": {"a": 4.212, "c": 7.305}, "sites": [["Dy", "2a", 0, 0, 0], ["Cu", "2b", "1/3", "2/3", 0.2231], ["Ge", "2b", "1/3", "2/3", 0.7708]], "relaxed_in": "r²SCAN", "starting_structure": "a calculated one from the Materials Project"}, "values": {"net_doping_per_cm3": [1e+18, 1e+19, 1e+20, 1e+21], "seebeck_coefficient_microvolt_per_K": {"300 K": [-18, -18, -18, 7], "600 K": [-30, -30, -29, 9], "900 K": [-35, -35, -33, 8]}, "seebeck_coefficient_with_scattering_by_density_of_states_microvolt_per_K": {"300 K": [-7, -7, -7, 19], "600 K": [1, 1, 2, 20], "900 K": [12, 12, 13, 19]}, "seebeck_coefficient_by_axis_microvolt_per_K": {"a": {"300 K": [-21, -21, -21, 4], "600 K": [-36, -36, -35, 3], "900 K": [-42, -42, -41, -1]}, "c": {"300 K": [0, 1, 3, 18], "600 K": [5, 6, 9, 32], "900 K": [8, 8, 13, 42]}}, "conductivity_over_relaxation_time_1e18_per_ohm_m_s": {"300 K": [110, 110, 100, 88], "600 K": [110, 110, 110, 93], "900 K": [110, 110, 110, 100]}, "conductivity_over_relaxation_time_by_axis_1e18_per_ohm_m_s": {"a": {"300 K": [140, 140, 140, 100], "600 K": [150, 140, 140, 110], "900 K": [150, 150, 140, 120]}, "c": {"300 K": [42, 42, 42, 58], "600 K": [44, 44, 44, 60], "900 K": [48, 48, 48, 63]}}, "undoped_seebeck_coefficient_microvolt_per_K": {"300 K": -18, "600 K": -30, "900 K": -35}, "undoped_seebeck_coefficient_with_scattering_by_density_of_states_microvolt_per_K": {"300 K": -7, "600 K": 1, "900 K": 12}, "undoped_seebeck_coefficient_by_axis_microvolt_per_K": {"a": {"300 K": -21, "600 K": -36, "900 K": -42}, "c": {"300 K": 0, "600 K": 5, "900 K": 8}}, "undoped_conductivity_over_relaxation_time_1e18_per_ohm_m_s": {"300 K": 110, "600 K": 110, "900 K": 110}, "undoped_conductivity_over_relaxation_time_by_axis_1e18_per_ohm_m_s": {"a": {"300 K": 140, "600 K": 150, "900 K": 150}, "c": {"300 K": 42, "600 K": 44, "900 K": 48}}, "undoped_carriers_of_each_sign_per_cm3": {"300 K": 5.2e+20, "600 K": 5.6e+20, "900 K": 6.2e+20}, "fermi_level_below_the_valence_band_top_eV": {"300 K": [1.09, 1.09, 1.11, 1.29], "600 K": [1.09, 1.1, 1.11, 1.29], "900 K": [1.11, 1.11, 1.12, 1.3]}, "conductivity_mass_in_electron_masses": {"300 K": [0.24, 0.24, 0.25, 0.34], "600 K": [0.25, 0.25, 0.26, 0.34], "900 K": [0.27, 0.27, 0.27, 0.35]}, "seebeck_mass_in_electron_masses": {"300 K": [0.19, 0.19, 0.22, 0.48], "600 K": [0.23, 0.23, 0.25, 0.47], "900 K": [0.27, 0.28, 0.29, 0.46]}, "highest_power_factor_over_relaxation_time_1e10_W_per_m_K2_s": {"300 K": 0.44, "600 K": 0.81, "900 K": 0.67}, "doping_at_that_power_factor_per_cm3": {"300 K": 1e+21, "600 K": 1e+21, "900 K": 1e+21}, "seebeck_coefficient_at_that_power_factor_microvolt_per_K": {"300 K": 7, "600 K": 9, "900 K": 8}, "overlap_of_these_bands_eV": 1.29}, "ground_state": {"method": "r²SCAN", "program": "our DFT code", "energy_above_hull_meV_per_atom": 0, "magnetic_order_without_4f_moments": "none"}, "notes_on_the_results": {"notes": ["The bands are r²SCAN's, corrected by a fit to HSE06's own levels at 78 k-points. Near the edges the fit misses a point that is left out of it by about 20 meV, on average.", "The bands have an overlap of 1.29 eV, against an overlap of 1.10 eV in r²SCAN. A narrow gap or an overlap can change much with the method, and these results with it. The 4f electrons of Dy are held in the core. That leaves out their moments, which would scatter the carriers, and their levels, which may lie in the gap and trap them.", "Within 0.3 eV of their top, the valence bands have maxima at a point near k = (0, 0, 0.06) (2 valleys) and at Γ (one valley, 0.10 eV lower). Here k is in the reciprocal axes of the conventional cell. Near the valence band's top the fit misses one of HSE06's own levels by 32 meV, so a valley there may be only the fit's, and the holes' masses and coefficients may be well off. Valleys with a barrier of under 15 meV between them count as one.", "These bands leave out spin–orbit coupling, which our DFT code can't give with the PAW files that we made to hold 4f in the core. It would change the coefficient wherever it splits or moves a band's edge. In VASP's r²SCAN, the bands have an overlap of 1.08 eV with it, and an overlap of 1.08 eV without.", "BoltzTraP2 interpolated the bands from 721 k-points that symmetry leaves distinct, and misses further points in and around the overlap by about 5 meV.", "If the real crystal has a gap, even HSE06 may leave it too narrow or closed, since the structure was relaxed without one, which can move the bonds that set it.", "The undoped crystal's own electrons and holes change the coefficient by 10 μV/K or more up to 10²⁰ per cm³ at 300 K, up to 10²¹ at 600 K and up to 10²¹ at 900 K, and the second set's often at heavier doping and lower temperature too. Those values, of which some even have their sign reversed, hang on the overlap, and on giving electrons and holes the same relaxation time.", "The undoped values hang on the overlap, and the coefficient above all on the assumption that electrons and holes have the same relaxation time. At 600 and 900 K the two sets disagree even in its sign, so the bands alone don't settle it.", "The highest power factor is sought among the dopings of 10¹⁷ to 10²¹ per cm³ that give the coefficient the carriers' own sign, and leave the Fermi level within 0.5 eV of the overlap. At 300, 600 and 900 K it is still rising at one of those limits. At 300, 600 and 900 K its coefficient is under 100 μV/K in size, so the carriers' own conduction of heat would leave a poor thermoelectric."]}, "run_times": {"this_property": ["Our DFT code, r²SCAN single point with band energies, 8 runs (6 atoms, 600 k-points): from 8 s (bands at 4 k-points) to 20 s (bands at 245 k-points) on 4 vCPUs, summing to 97 s.", "Gaussian-process model of a hybrid's correction to the bands, 4 runs: 1 to 2 s each on 4 vCPUs (AMD EPYC), summing to 6 s.", "Our DFT code, HSE06 single point with band energies, 3 runs (6 atoms, 75 k-points, light settings): from 1.7 min to 2.3 min (both of those: bands at 20 k-points) on 16 vCPUs (Intel Xeon), summing to 5.8 min.", "BoltzTraP2, band interpolation and Boltzmann transport (6 atoms, 11 bands, 721 irreducible k-points): 38 s on 4 vCPUs (AMD EPYC).", "BoltzTraP2, band interpolation and search for valleys (6 atoms, 11 bands, 721 irreducible k-points): 29 s on 4 vCPUs (AMD EPYC).", "Together these used 1.7 vCPU-hours."]}}